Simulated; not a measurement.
{"formula": "HgSb4S8", "space_group": "C2/m", "property": "relaxed structure and ground state", "method": {"name": "PBEsol", "program": "VASP 6.6.1", "in_general": "The crystal is relaxed with density functional theory in VASP, a plane-wave PAW code, using PBEsol, a GGA functional, with spin. DFT starts from a learned potential's guess (PET-MAD or PET-OMat) where that lies near the starting structure, and from the starting structure too where the guess goes far. A few collinear magnetic orders are tried wherever a moment survives, and the relaxation keeps the starting symmetry unless such an order lowers it. All this is at 0 K, for perfectly ordered crystals, without zero-point energy, spin–orbit coupling, a Hubbard U or long-range dispersion forces. VASP gives the energies, forces and stresses, and our own optimiser moves the atoms and the cell, with the stress corrected for the finite cutoff."}, "structure": {"cell": {"a": 15.054, "b": 3.888, "c": 11.377, "beta": 115.29}, "sites": [["Hg", "2a", 0, 0, 0], ["Sb", "4i", 0.3345, 0, 0.1543], ["Sb", "4i", 0.3716, 0, 0.5771], ["S", "4i", 0.0255, 0, 0.8103], ["S", "4i", 0.0756, 0, 0.5552], ["S", "4i", 0.2254, 0, 0.3613], ["S", "4i", 0.306, 0, 0.9214]], "relaxed_in": "PBEsol", "starting_structure": "a measured one from the Crystallography Open Database", "before_relaxation": {"space_group": "C2/c", "cell": {"a": 21.426, "b": 3.995, "c": 30.154, "beta": 104.26}, "sites": [["Hg", "4a", 0, 0, 0], ["Hg", "4e", 0, 0.4966, 0.25], ["Sb", "8f", 0.0747, 0.062, 0.8695], ["Sb", "8f", 0.0751, 0.4411, 0.1194], ["Sb", "8f", 0.2133, 0.435, 0.0423], ["Sb", "8f", 0.2137, 0.1015, 0.7917], ["S", "8f", 0.0394, 0.0128, 0.6727], ["S", "8f", 0.0387, 0.4879, 0.4226], ["S", "8f", 0.0936, 0.0013, 0.5595], ["S", "8f", 0.0937, 0.4915, 0.3101], ["S", "8f", 0.1814, 0.4673, 0.2278], ["S", "8f", 0.1817, 0.0138, 0.978], ["S", "8f", 0.2224, 0.0226, 0.6487], ["S", "8f", 0.2219, 0.4866, 0.8986]]}}, "values": {"volume_Å3_per_atom": 23.16, "density_g_per_cm3": 5.21, "formation_energy_eV_per_atom": -0.26, "band_gap_eV": 0.86, "least_direct_gap_eV": 1.18, "magnetic_order": "none"}, "measured": ["The calculation began from the structure of COD 9017849 (Borisov et al., Crystallography Reports 55, 224, 2010)."], "notes_on_the_results": {"notes": ["Relaxed HgSb₄S₈: space group C2/m, 13 atoms in the primitive cell, 23.16 Å³ per atom, 5.21 g/cm³", "The crystal began in space group C2/c with 52 atoms in the primitive cell, and ended within 0.03 Å of this higher symmetry.", "Neighbours: Hg has 2 S at 2.35 Å (180° apart) [4 more S at 3.30 Å]. Sb1 has 5 S (1 at 2.50, 2 at 2.73 and 2 at 2.77 Å). Sb2 has 7 S (5 at 2.50 to 2.77 and 2 at 3.31 Å) [2 more S at 3.73 Å]. S1 has 1 Hg at 2.35 Å and 4 Sb (2 at 2.77 and 2 at 3.31 Å). S2 has 1 S at 2.08 Å and 2 Sb at 2.77 Å. S3 and S4 have 3 Sb at 2.50 to 2.73 Å. The shortest Sb–Sb distance is 3.84 Å and Hg–Hg 3.89 Å.", "The strongest bonds, judged by their lengths, form layers, and the shortest contact between those is S–S at 3.30 Å.", "DFT ends in this structure both from the starting structure and from a learned potential's guess.", "Formation energy: −0.260 eV per atom, from solid Hg (space group R-3m), rhombohedral Sb (space group R-3m) and orthorhombic S₈ (space group Fddd).", "Magnetism: no moments survive from a start with parallel spins.", "Band gap (PBEsol): 0.86 eV, indirect, from a point near k = (0.98, 0.22, −0.5) to a point near k = (0.71, 0, −0.12). The least direct gap is 1.18 eV, at a point near k = (0.44, 0, −0.17). Here k is in the reciprocal axes of the conventional cell."]}, "run_times": {"this_calculation": ["The learned potential PET-MAD, first guess at the structure, which DFT may not use (52 atoms): 16 s on 4 vCPUs (Intel Xeon).", "VASP, PBEsol single point, 4 runs (52 atoms): from 9.3 min (12 k-points, spin-polarised, light settings) to 42 min (40 k-points) on 32 vCPUs, summing to 76 min.", "VASP, PBEsol single point, 2 runs (13 atoms): 62 s (24 k-points, spin-polarised, light settings) and 87 s (80 k-points) on 16 vCPUs.", "The learned potential PET-OMat, finite-difference Hessian to precondition DFT's relaxation, 7 runs: from 7 s (13 atoms) to 16 s (52 atoms) on 4 vCPUs, summing to 92 s.", "VASP, PBEsol relaxation, 5 runs (52 atoms): from 14 min (12 k-points, 3 steps) to 2.1 h (12 k-points, 11 steps) on 32 vCPUs, summing to 4.4 h.", "VASP, PBEsol relaxation, 2 runs (13 atoms, 3 steps): 3.1 min (36 k-points) and 3.5 min (80 k-points) on 16 vCPUs (AMD EPYC).", "VASP, PBEsol single point with band energies (13 atoms, 80 k-points, bands at 246 k-points): 15 min on 16 vCPUs (Intel Xeon).", "Together these used 186 vCPU-hours."]}}